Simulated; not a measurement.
{"formula": "Zn3SeS2", "space_group": "Cc", "property": "point defect", "of": {"defect": "interstitial H"}, "method": {"name": "HSE06 supercell at one k-point, with the atoms held where r²SCAN left them after a search in PBEsol, and corrected for its size", "program": "VASP 6.6.1, with our DFT code for the band gap and the permittivities, and pydefect 0.10.1 for the correction", "known_error": "Hydrogen's levels were 0.09 eV from measured ones on average in eight semiconductors."}, "notes": ["Only its likeliest places were calculated, so a lower one may have been missed. Only the nearest neighbours are listed, so longer bonds may be left out.", "The remaining notes are on the crystal's structure and ground state.", "The gap in r²SCAN is typically 20 to 30% too narrow, by our tests."], "caution": "Some of these results are doubtful; see the notes after them.", "values": {"host_band_gap_eV": 2.98, "stable_charges": [1, -1], "transition_levels": [{"charges": "+1/-1", "above_valence_band_eV": 1.96, "below_conduction_band_eV": 1.03}]}, "structure": {"cell": {"a": 6.712, "b": 11.63, "c": 6.71, "beta": 109.46}, "sites": [["Zn", "4a", 0, 0.0828, 0], ["Zn", "4a", 0.0152, 0.2437, 0.5009], ["Zn", "4a", 0.0183, 0.4102, 0.0132], ["Se", "4a", 0.386, 0.0848, 0.1288], ["S", "4a", 0.3857, 0.2524, 0.6301], ["S", "4a", 0.3865, 0.417, 0.1297]], "relaxed_in": "r²SCAN", "starting_structure": "a calculated one from the Alexandria database"}, "ground_state": {"method": "r²SCAN", "program": "our DFT code", "energy_above_hull_meV_per_atom": 6, "magnetic_order": "none"}, "notes_on_the_results": {"notes": ["Charges from +1 to −1 were calculated, in a supercell of 48 atoms whose images lie 10.3 Å apart. There, at one mean-value k-point, away from Γ, VASP relaxed 13 defect structures with PBEsol, and then, with r²SCAN, the best at each charge that the defect held. A relaxation stops, often at its first step in the second functional, once it is predicted to gain under 4 meV more in the first or 8 meV in the second, and that gain is counted. One that runs out of steps may have up to 50 meV left. The size correction (after Kumagai and Oba) uses a static permittivity of 8.9.", "VASP then ran HSE06 on four of the defect's structures and on the perfect cell, with the atoms held. Those are the states that were stable in r²SCAN or might become so, and the hybrid hasn't tested any other charge. The valence-band top is the perfect cell's highest level, moved by r²SCAN's step from its k-point to the true top, and the gap of 3.0 eV is HSE06's by our DFT code.", "As the Fermi level rises through the gap, the defect's charge goes from +1 to −1. (+1/−1) lies 1.96 eV above the valence-band top and 1.03 eV below the conduction-band bottom. It takes more than one electron at once (negative U), and there the charge 0 lies 0.57 eV higher.", "Counting from the valence-band top, the study from r²SCAN's energies, in the same gap, has (+1/−1) at 1.87 eV.", "At a charge of +1, it has 1 S at 1.35 Å, and one Zn atom has moved 0.7 Å away from it. At a charge of −1, it has 2 Zn at 1.74 to 1.78 Å.", "HSE06 often makes so wide a gap too narrow, by a few tenths of an eV or, in the widest, by over 2 eV, so levels may lie further from one edge or both than is given, and one just inside the true gap may be missed."]}, "run_times": {"this_property": ["Our DFT code, r²SCAN single point (12 atoms, 36 k-points): 7 s on 4 vCPUs (Intel Xeon 6975P-C).", "Our DFT code, HSE06 single point with band energies (12 atoms, 36 k-points, bands at 1 k-point): 80 s on 16 vCPUs (AMD EPYC).", "Our DFT code, r²SCAN single point with band energies (12 atoms, 100 k-points, bands at 4 k-points): 27 s on 4 vCPUs (AMD EPYC).", "Our DFT code, r²SCAN DFPT Γ-point phonons, permittivity and Born charges with their ground state (12 atoms, 4×4×4 k-mesh, further k-points of its own for the field's response): 79 s on 16 vCPUs (AMD EPYC).", "pydefect, finite-size charge corrections, 19 runs: 2 to 3 s each on 4 vCPUs, summing to 40 s.", "Its runs, timed or not, include those on the perfect crystal, and the semilocal search for the defect's structures."]}}